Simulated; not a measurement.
{"formula": "C10H16Ga2", "space_group": "P2_1/c", "property": "spin–orbit splittings at the band edges", "method": {"name": "r²SCAN with spin–orbit coupling", "program": "dft", "known_error": "In our tests on 11 semiconductors with no atom heavier than tellurium, r²SCAN's split-off energies were typically 5% under the measured ones (in Carrier and Wei, arXiv:cond-mat/0403409), while its gaps are usually too narrow, and its spin splittings have had only one test against measurement (Sakano et al., arXiv:1205.3005)."}, "notes": ["The bands, and so the gap, were made self-consistent with spin–orbit coupling, with no atom moved.", "The crystal has an inversion, which with time reversal keeps every level twofold, so no band's spins are split.", "Coordinates of k are in the reciprocal axes of the conventional cell.", "The remaining notes are on the crystal's structure and ground state.", "In a crystal of molecules, the gap in r²SCAN+rVV10 was typically 35 to 45% narrower than by G₀W₀ in our tests."], "structure": {"cell": {"a": 5.606, "b": 14.624, "c": 7.464, "beta": 124.2}, "sites": [["Ga", "4e", 0.0536, 0.1364, 0.0996], ["C", "4e", 0.0433, 0.7355, 0.6108], ["C", "4e", 0.2181, 0.0241, 0.8411], ["C", "4e", 0.2657, 0.5557, 0.4616], ["C", "4e", 0.4331, 0.1185, 0.3681], ["C", "4e", 0.4474, 0.0782, 0.8793], ["H", "4e", -0.0013, 0.0435, 0.7123], ["H", "4e", 0.0604, 0.2003, 0.4706], ["H", "4e", 0.0344, 0.215, 0.7898], ["H", "4e", 0.2752, 0.7471, 0.717], ["H", "4e", 0.4184, 0.0738, 0.4788], ["H", "4e", 0.4015, 0.1395, 0.7826], ["H", "4e", 0.4176, 0.5879, 0.1648], ["H", "4e", 0.4768, 0.6838, 0.0511]], "relaxed_in": "r²SCAN+rVV10", "starting_structure": "a measured one from the Crystallography Open Database"}, "values": {"r²SCAN_gap_without_the_coupling_eV": 3.62, "r²SCAN_gap_with_the_coupling_eV": 3.62, "valence_top_at": "zone-boundary point k = (0.5, 0, 0)", "conduction_bottom_at": "Γ", "valence_spin_splitting_meV": 0, "valence_spin_splitting_coefficient_α_eV_Å": 0, "conduction_spin_splitting_meV": 0, "conduction_spin_splitting_coefficient_α_eV_Å": 0}, "ground_state": {"method": "r²SCAN+rVV10", "program": "dft", "energy_above_hull_meV_per_atom": 149, "magnetic_order": "none"}, "notes_on_the_results": {"notes": ["Without the coupling, neither edge is a threefold level that lies clear of the other bands, so no split-off energy is given.", "The remaining notes are on the crystal's structure and ground state.", "Its volume ends 8% smaller than in the measured structure from which it began. The calculation leaves out thermal and zero-point expansion."]}, "run_times": {"this_property": ["r²SCAN single point, 2 runs (56 atoms): 5 s (18 k-points) and 13 s (80 k-points) on 16 vCPUs (AMD EPYC).", "r²SCAN single point with band energies, 3 runs (56 atoms, 18 k-points): from 7 s (bands at 15 k-points) to 17 s (bands at 60 k-points) on 16 vCPUs (AMD EPYC), summing to 36 s.", "r²SCAN+SOC single point with band energies (56 atoms, 18 k-points, with a search for the band edges over many further k-points): 25 s on 16 vCPUs (AMD EPYC).", "Together these used 21 vCPU-minutes."]}}